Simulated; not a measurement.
{"formula": "Zr3Cu2Zn", "space_group": "Cmmm", "property": "electric field gradients and quadrupole couplings", "method": {"name": "r²SCAN", "program": "dft", "known_error": "In our tests on 74 crystals, none a known magnet or with a U, 83 quadrupole couplings lay typically 10% from the measured ones, but small ones can be far off, and in four salts with nearly degenerate d orbitals Fe's Mössbauer splittings were mostly 1.6 to 3 times too large."}, "notes": ["The gradients are for atoms at rest. Vzz is the tensor's principal value of largest size. A coupling is the size of eQVzz/h, for the isotope's tabulated quadrupole moment Q (Stone, IAEA, INDC(NDS)-0833, 2021). A site's number counts its element's sites in the structure's order.", "The gradients are those of the magnetic state, whose order, uneven filling of the orbitals or slight distortion can give a site a gradient or an asymmetry that the structure's symmetry forbids. Where it makes a site's atoms differ, the largest is given. An NQR line leaves out the hyperfine field of that order, which would split it.", "The remaining notes are on the crystal's structure and ground state.", "r²SCAN can give a metal moments that are too large, or that the real one lacks, and can choose the wrong order."], "caution": "Some of these results are doubtful; see the notes after them.", "values": {"sites": {"Zr1": {"Vzz_1e21_V_per_m2": 1.44, "asymmetry": 0.23, "isotope": "91Zr", "quadrupole_coupling_size_MHz": 6.14, "highest_NQR_line_MHz": 1.82}, "Zr2": {"Vzz_1e21_V_per_m2": -1.62, "asymmetry": 0.33, "isotope": "91Zr", "quadrupole_coupling_size_MHz": 6.89, "highest_NQR_line_MHz": 2.03}, "Cu": {"Vzz_1e21_V_per_m2": -0.85, "asymmetry": 0.03, "Vzz_axis": "along a", "isotope": "63Cu", "quadrupole_coupling_size_MHz": 4.5, "highest_NQR_line_MHz": 2.25}, "Zn": {"Vzz_1e21_V_per_m2": -0.18, "asymmetry": 0.5, "isotope": "67Zn", "quadrupole_coupling_size_MHz": 0.517, "highest_NQR_line_MHz": 0.148}}}, "structure": {"cell": {"a": 4.678, "b": 13.932, "c": 3.263}, "sites": [["Zr", "2a", 0, 0, 0], ["Zr", "4i", 0, 0.3283, 0], ["Cu", "4j", 0, 0.1591, 0.5], ["Zn", "2c", 0.5, 0, 0.5]], "relaxed_in": "r²SCAN", "starting_structure": "a calculated one from the Alexandria database"}, "ground_state": {"method": "r²SCAN", "program": "dft", "energy_above_hull_meV_per_atom": 48, "magnetic_order": "ferromagnetic"}, "notes_on_the_results": {"notes": ["By Löwdin's projections, Cu's d orbitals hold 9.65 electrons, and dxy + dx²−y² − (dxz + dyz)/2 − dz² is 0.00, with z along the axis of Vzz. These counts move charge from anions to cations, so they compare only between sites with like neighbours, and to about 0.03 electron. A positive imbalance makes Vzz more positive, but uneven p orbitals, which aren't counted, often outweigh it.", "At Zr1, Zr2 and Zn, a coarser mesh of k-points may change the gradient by up to a quarter, or by 0.04 × 10²¹ V/m² where it is small."]}, "run_times": {"this_property": ["r²SCAN single point with electric field gradients, 2 runs (6 atoms, spin-polarised): 43 s (3,900 k-points) and 47 s (1,800 k-points) on 16 vCPUs (AMD EPYC).", "r²SCAN single point (6 atoms, 864 k-points, spin-polarised): 2.1 min on 4 vCPUs (Intel Xeon).", "Together these used 32 vCPU-minutes."]}}